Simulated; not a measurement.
{"formula": "Be4Si2O7(OH)2", "space_group": "Cmc2_1", "property": "lattice thermal conductivity", "of": {"temperature_K": 600}, "method": {"name": "the phonons' Boltzmann equation with three-phonon, four-phonon and isotope scattering, and wave-like tunnelling between branches, on forces from r²SCAN", "program": "The DFT code, phono3py 4.13 and FourPhonon 1.3, with our own scripts for the force constants", "known_error": "In our tests near 300 K, some in PBEsol, crystals that were too anharmonic for this method or had imaginary modes came out at 0.3 to 4 times the measured value."}, "notes": ["An element's sites are numbered in the order in which the structure lists them.", "Wavevectors q are in the reciprocal axes of the conventional cell. After ≡ comes the shortest equivalent one.", "The remaining notes are on the crystal's structure and ground state.", "The gap in r²SCAN is typically 20 to 30% too narrow, by our tests."], "caution": "Some of these results are doubtful; see the notes after them.", "values": {"conductivity_W_per_m_K": null}, "structure": {"cell": {"a": 8.703, "b": 15.224, "c": 4.564}, "sites": [["Be", "8b", 0.1723, 0.0528, 0], ["Be", "8b", 0.1737, 0.2797, 0.4949], ["H", "4a", 0, 0.1336, 0.7932], ["H", "4a", 0, 0.1997, 0.2804], ["Si", "8b", 0.1749, 0.3859, 0.9966], ["O", "4a", 0, 0.089, 0.9438], ["O", "4a", 0, 0.2439, 0.433], ["O", "4a", 0, 0.4159, 0.9345], ["O", "8b", 0.2065, 0.2905, 0.8448], ["O", "8b", 0.2085, 0.0429, 0.3499], ["O", "8b", 0.2098, 0.3757, 0.345]], "relaxed_in": "r²SCAN", "starting_structure": "a measured one from the Crystallography Open Database"}, "ground_state": {"method": "r²SCAN", "program": "dft", "energy_above_hull_meV_per_atom": 0, "magnetic_order": "none"}, "notes_on_the_results": {"notes": ["The conductivity isn't settled, since the calculation gives its phonons a mean width of 14.0% of their frequencies, which is too wide for the method, whose limit is 8%. That width may be the method's error, since the crystal has stiff bonds, with phonons up to 3730 cm⁻¹, and where such bonds swing, as in a molecular ion, this method can overstate four-phonon scattering. Without four-phonon scattering, whose calculated rates are unsure once they are so high, the mean width would be 1.3%. The fitted force constants give no imaginary phonon.", "The mesh of phonons is too coarse for it. The solution itself came to 10.3 W/(m K), as a mean over directions. That and the figures below may be far off, and count as no values. In our tests, crystals that were too anharmonic mostly came out at 0.4 to 0.9 times their measured conductivities, but CuI at 4 times. The force constants were fitted to the forces in 70 randomly displaced supercells, with Born charges found by perturbation theory with r²SCAN.", "By direction, the solution came to 8.66 W/(m K) along a, 8.95 along b and 13.3 along c.", "The heat capacity is 3.70 MJ/(m³ K). In displacements as large as classical thermal motion's, the cubic forces are 20% of the harmonic ones. The strongest bonds set that figure, which says little of a loosely held atom. Over all the modes, most of which carry little heat, the phonons' widths are on average 14.0% of their frequencies, and would be 1.3% without four-phonon scattering. Four-phonon collisions make 27% of the scattering of those that carry the heat.", "Half of the heat is carried by phonons below 100 cm⁻¹, and nine tenths below 254, in a spectrum that reaches 3730 and whose widest gap runs from 1219 to 3686. Half is carried by free paths of over 40 nm, in modes that hold 0.60% of the heat capacity. Half is carried by phonons that are faster than 4.8 km/s, and half by those that live longer than 7.9 ps. These medians follow whichever modes still carry the heat, so more scattering can raise them.", "By frequency, in steps of 50 cm⁻¹ from zero, the shares of the heat are 12, 38, 24, 11, 5, 4 and 2%, with 5% above 350. By branch, counted from the lowest at each wavevector, the first 6 carry 35, 22, 14, 4, 3 and 3%, and the other 96 together 19%.", "These are the 8 modes with the largest shares of the heat on this mesh of 126 wavevectors, each with its number of equivalent wavevectors, its frequency, speed and lifetime, and their joint share: branch 1 at q = (0, 0, 1/7), ×2, 49 cm⁻¹, 4.8 km/s, 50 ps, 5.2%; branch 1 at q = (0, 1/3, 1/7), ×4, 61 cm⁻¹, 4.8 km/s, 29 ps, 5.0%; branch 1 at q = (0, 1/3, 0), ×2, 36 cm⁻¹, 4.9 km/s, 71 ps, 4.6%; branch 1 at q = (1/3, 1/3, 1/7), ×8, 95 cm⁻¹, 5.2 km/s, 8.7 ps, 3.6%; branch 2 at q = (0, 0, 1/7), ×2, 62 cm⁻¹, 5.7 km/s, 23 ps, 3.4%; branch 2 at q = (1/3, 1/3, 0), ×4, 80 cm⁻¹, 5.7 km/s, 11 ps, 3.3%; branch 3 at q = (0, 0, 1/7), ×2, 99 cm⁻¹, 8.6 km/s, 8.6 ps, 2.9%; branch 2 at q = (0, 1/3, 0), ×2, 44 cm⁻¹, 6.0 km/s, 23 ps, 2.3%. The modes nearest Γ also stand for the longer waves that the mesh misses, so their shares, and those of the lowest frequencies, depend on the mesh. The four-phonon rates are sampled at random, so the lifetime and share of a mode that is scattered mostly that way can be far off.", "It would be 47% higher without four-phonon scattering, the same with one isotope of each element, and the same by relaxation times, which treat every collision as resisting the flow. Tunnelling between modes gives 14% of it, or 1.4 W/(m K), which is left out of the shares of the heat above. Our own correction for the longest sound waves, which phono3py's mesh samples poorly, gives 16% of the conductivity. In grains of 100 nm, whose walls scatter every phonon, it is 7.25 W/(m K), or 70% as much. That includes 1.4 W/(m K) of tunnelling, which was calculated again with the walls' scattering added to the modes' widths. Of the heat in those grains, tunnelling aside, half is carried below 122 cm⁻¹ and nine tenths below 293, and the lowest three branches carry 59%. With tunnelling, the conductivity within such a grain is 6.89 W/(m K) along a, 5.98 along b and 8.89 along c. Tunnelling isn't calculated again for the mean values without four-phonon scattering and with one isotope of each element, but is held at 1.4 W/(m K).", "By the fitted force constants, the lowest optical mode at Γ is 178 cm⁻¹, with 62% of its kinetic energy on O (26% on O4 and 23% on O6) and 28% on Si; and the lowest mode of the waves that double the cell, at the zone-boundary point q = (1, 0, 0) ≡ (0, 1, 0), is 95 cm⁻¹, with 61% of its kinetic energy on O (22% on O6 and 17% on O5), 28% on Si and 10% on Be. A mode can be low because its atoms are heavy, so these shares needn't show which atom is held most loosely.", "At 600 K its phonons are strongly damped. Heat then also shifts their frequencies, which is left out, and can change the value by a third or more. The crystal is taken as perfectly ordered, and any mixing of its elements on one kind of site, as in a solid solution, would usually lower the conductivity, and greatly if their masses differ widely. The widths and the four-phonon share may be too high, and the conductivity too low, since the crystal has stiff bonds, with phonons up to 3730 cm⁻¹, and where such bonds swing, as in a molecular ion, this method can overstate four-phonon scattering. Hydrogen's zero-point motion is large, and its effect on the force constants is left out. In our test, r²SCAN gave LiH 1.5 times its measured conductivity, and NaH 3 times a pressed pellet's.", "A separate calculation of its harmonic spectrum, by frozen waves, found no imaginary mode at its own wavevectors."]}, "run_times": {"this_property": ["Drawing of randomly displaced supercells: 3 s on 4 vCPUs (AMD EPYC).", "r²SCAN single point, 74 runs: from 5 s (102 atoms, 4 k-points) to 20 s (170 atoms, 6 k-points) on 16 vCPUs (AMD EPYC), summing to 13 min.", "r²SCAN DFPT permittivity and Born charges with their ground state (34 atoms, 32 k-points, further k-points of its own for the field's response): 16 s on 16 vCPUs (AMD EPYC).", "phono3py and FourPhonon, phonon Boltzmann transport with three-phonon scattering and randomly sampled four-phonon processes, after a fit of force constants to given forces (34 atoms, 126 three-phonon q-points): 13 min on 16 vCPUs (AMD EPYC).", "Together these used 7.0 vCPU-hours."]}}